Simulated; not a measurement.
{"title": "On fluorinated monoclinic ZrO₂(-111), with 18.0 F per nm², GeCl₄ hands one Cl to one Zr atom, and leaves with one of the surface's halogen atoms", "sort": "barrier of a ligand exchange", "process": "A model of a step in thermal atomic layer etching. Materials and reagents are varied systematically, so this pair needn't be a known or workable etch.", "equation": "F* + GeCl₄ → Cl* + GeFCl₃", "notation": "A star marks what is bound to the surface. Each gas is the one written molecule, though some would condense or form dimers, as those of Al and Ga do strongly.", "surface": "fluorinated monoclinic ZrO₂(-111), with 18.0 F per nm². The reacting atom is one of the top Zr atoms, chosen for its bonds to F. It starts with 5 F and 3 O as neighbours, of which 1 F is terminal. Only paths that hand the ligand to that atom were searched.", "series": [{"series": "On fluorides and fluorinated surfaces, GeCl₄ hands one Cl to a metal atom, and leaves with one of the surface's halogen atoms", "what_changes": "the surface", "here": "fluorinated monoclinic ZrO₂(-111), with 18.0 F per nm²"}, {"series": "On fluorinated monoclinic ZrO₂(-111), with 18.0 F per nm², a reagent hands one Cl to one Zr atom, and leaves with one of the surface's halogen atoms", "what_changes": "the reagent", "here": "GeCl₄"}, {"series": "On fluorinated monoclinic ZrO₂(-111), with 18.0 F per nm², MCl₄ hands one Cl to one Zr atom, and leaves with one of the surface's halogen atoms", "what_changes": "the central atom M", "here": "Ge"}], "method": {"slab": "The slab was cut from the bulk crystal, with 3 trilayers, of which the lowest is held. Some of the top layer's O were each exchanged for two F, at places that were sought with the learned potential PET-MAD and ranked in r²SCAN+rVV10. That layer is an oxyfluoride, with about a quarter of the F below the surface. Its back has the same ending, which is held too. For this record DFT relaxed all but the 48 held atoms of the slab's 132 (Zr₃₆O₄₈F₄₈), in a periodic cell of 11.97 by 12.18 Å at 114° (1.33 nm²) that is 27.5 Å high.", "dft": "Plane-wave PAW DFT, with a cutoff of 570 eV (around which the plane waves fade out), the Γ point alone, Gaussian smearing of 0.02 eV and a dipole correction. Each gas is one molecule in a box, at the same cutoff. Structures were converged on r²SCAN+rVV10's own forces, to 0.03 eV/Å unless a doubt says otherwise, by our optimiser, in which a learned potential only chooses the next point. Each energy is then a single point with a search for lower electronic states, magnetic ones included. The values in HSE06-D3(BJ), rev-vdW-DF2, RPBE and ωB97M-V are such single points on r²SCAN+rVV10's structures, and not those methods' own minima or saddles. RPBE has no dispersion term, so can put a state that dispersion binds, as it does a large adsorbed molecule, far too high. The values on a finer k-mesh are single points on the same structures.", "search": "Paths were searched with the potential PET-MAD (PET-MAD-S 1.6, learned from r²SCAN without spin), with D3(BJ) added. From 60 choices of reacting atoms it relaxed 208 poses with the bonds half made, tried to climb from 32 of them to saddles, and drove the bonds from 20 other starts, and found 46 paths, repeats included. The choices were of these sorts: Ge goes to a terminal F of the same Zr atom; Ge goes to a terminal F that isn't bonded to that Zr atom; Ge goes to a bridging F of the same Zr atom; Ge goes to a bridging F that isn't bonded to that Zr atom. 3 of the lowest paths were then tried in DFT. The record gives one that runs downhill from the gas if there is one, and otherwise the lowest, preferring those without side reactions. Each saddle has a negative curvature in DFT, and was followed down on both sides. A lower path, or another reaction altogether, may exist. Any barrier between the gas and the path's start wasn't searched for in DFT. Where a path's products lie above its saddle, it was ranked mostly by their energy in the potential. The potential also searched for deeper bound states, from about 30 starts in which the ligand had already passed. By the potential, none was deep enough for its rise to the products to exceed the path's largest.", "zero_point_terms": "They are harmonic, from the vibrations of 8 atoms at and around the reacting bonds, with all the others held.", "warnings": "The optimiser's points go through the program's interface for dynamics, which can warn of a trajectory's energy whenever the search jumps to an unrelated structure. A real change of electronic state at a given structure shows against its single point, and is then listed as a doubt."}, "known_errors": ["This sort missed our check against the temperatures at which chlorosilanes begin to exchange Cl for F on fluoride powders, which tests only an order. Over 14 cases, the path's highest point over the free reagent in r²SCAN+rVV10 put 16 of 22 like pairs (73%) in the measured order, where the mark was 75% and chance gives 50%. No other reagent or sort of surface was tested. Si(CH₃)₄, which doesn't react, lay above SiCl₄ on 5 of the 5 fluorides that have both values, where the mark was 5 of 6. No single step's measured barrier was found.", "A search with twice the effort and another seed led DFT to a highest saddle or a product over 0.1 eV lower in 8 of 28 repeated cases (by up to 1.19 eV), and to another sort of outcome in 3. On bare oxides alone, it found a lower one in 4 of 7. A finer k-mesh changed 14 cases' energies by 0.003 eV on average (0.4% of their mean size), and by at most 0.01.", "Molecules and crystals passed our check of the changes between like cases, against measured or tabulated enthalpies, which include the vibrations that these energies lack. r²SCAN+rVV10's mean errors, with their shares of the enthalpies' mean size, were 0.17 eV (5%) for 19 sublimations of halides, 0.10 eV (9%) for 13 gaseous dimers and adducts, 0.31 eV (33%) for 9 gas reactions that each exchange two to four F for Cl (half of it from InF₃ alone) and 0.33 eV (35%) for 4 reactions that form gaseous acetylacetonates. In the first two groups its values mostly lie above the enthalpies. On r²SCAN+rVV10's structures the four shares were 4, 8, 50 and 52% in HSE06-D3(BJ); 11, 10, 39 and 46% in rev-vdW-DF2; 43, 42, 41 and 53% in RPBE; 4, 5, 35 and 24% in ωB97M-V.", "Energies are electronic ones, extrapolated to no smearing, with no zero-point, thermal or entropy terms and no spin–orbit coupling. They hold for this slab and coverage, and the slab's size wasn't varied for this case."], "doubts": ["Some of these results are doubtful; see the notes after them."], "reacting_bonds": {"site_and_mechanism": "Ge goes to a terminal F that isn't bonded to that Zr atom", "bonds_to_form": ["Cl136–Zr112", "Ge133–F129"], "bonds_to_break": ["Ge133–Cl136"], "bonds_free_to_break_or_stay": ["F129–Zr108"]}, "outcome": "Two saddles were found on the path. The step's largest rise is from the adsorbed complex to the products apart.", "values": [{"quantity": "barrier", "definition": "The energy of saddle 2 less that of the adsorbed complex. It's the path's largest rise from a minimum to a later saddle. The path itself starts 0.38 eV above the latter, and no barrier between those two was calculated.", "eV": {"r²SCAN+rVV10": 0.84, "HSE06-D3(BJ)": 0.91, "rev-vdW-DF2": 1.01, "RPBE": 1.9, "ωB97M-V": 0.79, "r²SCAN+rVV10 on a finer k-mesh": 0.84}, "agreement": "The slab's 4 methods with dispersion span 0.22 eV, or 26% of r²SCAN+rVV10's value.", "zero_point_term_to_add_eV": {"r²SCAN+rVV10": 0.0}}, {"quantity": "saddle's energy from the gas", "definition": "The energy of saddle 2 less that of the reactants apart. It's negative where the saddle lies below the gas's level.", "eV": {"r²SCAN+rVV10": 0.36, "HSE06-D3(BJ)": 0.3, "rev-vdW-DF2": 0.64, "RPBE": 2.24, "ωB97M-V": 0.26, "r²SCAN+rVV10 on a finer k-mesh": 0.36}, "agreement": "The slab's 4 methods with dispersion agree on the sign, and span 0.38 eV, or 106% of r²SCAN+rVV10's value. RPBE, without dispersion, has the same sign as r²SCAN+rVV10.", "zero_point_term_to_add_eV": {"r²SCAN+rVV10": 0.02}}, {"quantity": "reverse barrier", "definition": "The energy of saddle 2 less that of the path's end. It's the largest such rise on the way back from the path's end.", "eV": {"r²SCAN+rVV10": 0.08, "HSE06-D3(BJ)": 0.11, "rev-vdW-DF2": 0.08, "RPBE": 0.24, "ωB97M-V": 0.08, "r²SCAN+rVV10 on a finer k-mesh": 0.08}, "agreement": "The slab's 4 methods with dispersion span 0.03 eV.", "zero_point_term_to_add_eV": {"r²SCAN+rVV10": -0.01}}, {"quantity": "largest rise", "definition": "Each method's own largest rise from one state to a later one, between the reactants and the products, among the states that it calculated. In r²SCAN+rVV10 it's from the adsorbed complex to the products apart.", "eV": {"r²SCAN+rVV10": 0.96, "HSE06-D3(BJ)": 1.06, "rev-vdW-DF2": 1.01, "RPBE": 2.24, "ωB97M-V": 1.02, "r²SCAN+rVV10 on a finer k-mesh": 0.96}, "agreement": "The slab's 4 methods with dispersion span 0.10 eV, or 10% of r²SCAN+rVV10's value.", "zero_point_term_to_add_eV": {"r²SCAN+rVV10": -0.01}}, {"quantity": "adsorption energy", "definition": "The energy of the adsorbed complex less that of the reactants apart. It's negative where the gas binds, before it reacts. Only places near the reacting sites were searched.", "eV": {"r²SCAN+rVV10": -0.48, "HSE06-D3(BJ)": -0.61, "rev-vdW-DF2": -0.36, "RPBE": 0.35, "ωB97M-V": -0.52, "r²SCAN+rVV10 on a finer k-mesh": -0.48}, "agreement": "The slab's 4 methods with dispersion agree on the sign, and span 0.25 eV, or 52% of r²SCAN+rVV10's value. RPBE, without dispersion, has the opposite sign to r²SCAN+rVV10.", "zero_point_term_to_add_eV": {"r²SCAN+rVV10": 0.01}}, {"quantity": "reaction energy", "definition": "The energy of the products apart less that of the reactants apart. It's negative where the step releases energy. The surface after was relaxed from this path's end, and may not be in its lowest form.", "eV": {"r²SCAN+rVV10": 0.48, "HSE06-D3(BJ)": 0.45, "rev-vdW-DF2": 0.52, "RPBE": 0.65, "ωB97M-V": 0.5, "r²SCAN+rVV10 on a finer k-mesh": 0.48}, "agreement": "The slab's 4 methods with dispersion agree on the sign, and span 0.07 eV, or 15% of r²SCAN+rVV10's value. RPBE, without dispersion, has the same sign as r²SCAN+rVV10.", "zero_point_term_to_add_eV": {"r²SCAN+rVV10": 0.0}}, {"quantity": "reaction energy before anything leaves", "definition": "The energy of the path's end less that of the reactants apart.", "eV": {"r²SCAN+rVV10": 0.28, "HSE06-D3(BJ)": 0.19, "rev-vdW-DF2": 0.56, "RPBE": 2.0, "ωB97M-V": 0.18, "r²SCAN+rVV10 on a finer k-mesh": 0.28}, "agreement": "The slab's 4 methods with dispersion agree on the sign, and span 0.38 eV, or 136% of r²SCAN+rVV10's value. RPBE, without dispersion, has the same sign as r²SCAN+rVV10.", "zero_point_term_to_add_eV": {"r²SCAN+rVV10": 0.02}}, {"quantity": "desorption energy of what leaves", "definition": "The energy of the products apart less that of the path's end. It includes the surface's relaxation afterwards, and no barrier to it was searched for.", "eV": {"r²SCAN+rVV10": 0.19, "HSE06-D3(BJ)": 0.27, "rev-vdW-DF2": -0.05, "RPBE": -1.36, "ωB97M-V": 0.31, "r²SCAN+rVV10 on a finer k-mesh": 0.19}, "agreement": "The slab's 4 methods with dispersion disagree on the sign, and span 0.36 eV, or 189% of r²SCAN+rVV10's value. RPBE, without dispersion, has the opposite sign to r²SCAN+rVV10.", "zero_point_term_to_add_eV": {"r²SCAN+rVV10": -0.02}}], "rate_constants": {"about": "log₁₀ of rates in s⁻¹ over one saddle at one site, by harmonic transition-state theory. Each takes its method's energies, and r²SCAN+rVV10's quantum vibrations of the atoms that the zero-point terms cover, with those under 50 cm⁻¹ raised to that. The spread is that of the methods with dispersion. It isn't the whole error, since tunnelling, other paths, anharmonic motion and the other atoms' entropy are left out. None is given where a barrier is too low for the theory, or from a molecule that the method binds by under 3kT. They haven't been checked against measurements, and aren't rates of growth or etching.", "tables": [{"of": "From the gas over saddle 2. It's for a free site and an ideal gas at 1 Torr, and holds while adsorbed molecules mostly desorb again. None is given where they would mostly fill the site. The products lie above this saddle, so the whole step can be far slower.", "rates": [{"celsius": 150, "log10_per_second": {"r²SCAN+rVV10": -4.7, "HSE06-D3(BJ)": -3.9, "rev-vdW-DF2": -8.0, "RPBE": -27.1, "ωB97M-V": -3.5}, "spread_in_decades": 4.5}, {"celsius": 250, "log10_per_second": {"r²SCAN+rVV10": -3.7, "HSE06-D3(BJ)": -3.1, "rev-vdW-DF2": -6.4, "RPBE": -21.8, "ωB97M-V": -2.7}, "spread_in_decades": 3.7}, {"celsius": 350, "log10_per_second": {"r²SCAN+rVV10": -3.0, "HSE06-D3(BJ)": -2.5, "rev-vdW-DF2": -5.2, "RPBE": -18.2, "ωB97M-V": -2.2}, "spread_in_decades": 3.0}]}, {"of": "From the adsorbed complex over saddle 2. The molecule can desorb instead, so this doesn't rank gases by how readily they react. The products lie above this saddle, so the whole step can be far slower.", "rates": [{"celsius": 150, "log10_per_second": {"r²SCAN+rVV10": 1.4, "HSE06-D3(BJ)": 0.5, "rev-vdW-DF2": -0.6, "RPBE": null, "ωB97M-V": 2.0}, "spread_in_decades": 2.6}, {"celsius": 250, "log10_per_second": {"r²SCAN+rVV10": 3.3, "HSE06-D3(BJ)": 2.6, "rev-vdW-DF2": 1.7, "RPBE": null, "ωB97M-V": 3.8}, "spread_in_decades": 2.1}, {"celsius": 350, "log10_per_second": {"r²SCAN+rVV10": 4.6, "HSE06-D3(BJ)": 4.0, "rev-vdW-DF2": 3.2, "RPBE": null, "ωB97M-V": 5.0}, "spread_in_decades": 1.8}]}, {"of": "Backwards from the path's end over saddle 2. The molecule can desorb instead, so this doesn't rank gases by how readily they react.", "rates": [{"celsius": 150, "log10_per_second": {"r²SCAN+rVV10": 11.3, "HSE06-D3(BJ)": 10.9, "rev-vdW-DF2": null, "RPBE": null, "ωB97M-V": 11.2}}, {"celsius": 250, "log10_per_second": {"r²SCAN+rVV10": 11.5, "HSE06-D3(BJ)": 11.1, "rev-vdW-DF2": null, "RPBE": null, "ωB97M-V": 11.4}}, {"celsius": 350, "log10_per_second": {"r²SCAN+rVV10": 11.6, "HSE06-D3(BJ)": 11.3, "rev-vdW-DF2": null, "RPBE": null, "ωB97M-V": 11.5}}]}]}, "states": {"about": "All of these are r²SCAN+rVV10's, unless a key names another method. An atom's number is its place in the cell, and a bonded neighbour is any atom within about 1.3 times the sum of the covalent radii, which at a saddle can be a mere contact. Energies count from the surface before the step, with any arriving gas far away. An imaginary wavenumber is from DFT's curvature along a direction that the optimiser's model gave, so its size is a lower limit. A slab's gap and edges are those of the whole thin slab at its k-points, surface states and underside included, so they aren't the material's own. Where a molecule has no bound empty level, its LUMO is a state of its box. The dipole is the whole cell's, and is positive where its positive end is on top.", "in_order": [{"state": "the surface before the step", "is": "a minimum", "lengths_Å": {"F129–Zr108": 1.89}, "bonded_neighbours_Å": {"Zr108": "F129 1.89, F123 2.05, F102 2.20, F96 2.29, F126 2.37, O111 2.16, O93 2.22, O81 2.45, O90 2.56", "Zr112": "F131 1.89, F102 2.20, F118 2.23, F121 2.33, F117 2.41, O109 2.03, O88 2.17, O86 2.19", "F129": "Zr108 1.89"}, "bader_charges_e": {"Zr108": 2.78, "Zr112": 2.78, "F129": -0.66}, "gap_eV": {"r²SCAN+rVV10": 4.72, "HSE06-D3(BJ)": 5.87}, "band_edges_from_the_vacuum_eV": {"r²SCAN+rVV10": {"highest_filled": -9.63, "lowest_empty": -4.91}, "HSE06-D3(BJ)": {"highest_filled": -10.51, "lowest_empty": -4.64}}, "dipole_e_Å": 0.02}, {"state": "the arriving gas", "is": "a molecule of GeCl₄", "lengths_Å": {"Ge133–Cl136": 2.11}, "bonded_neighbours_Å": {"Ge133": "Cl137 2.11, Cl135 2.11, Cl136 2.11, Cl134 2.11", "Cl136": "Ge133 2.11"}, "bader_charges_e": {"Ge133": 1.98, "Cl136": -0.49}, "homo_lumo_gap_eV": {"r²SCAN+rVV10": 5.29, "HSE06-D3(BJ)": 6.33}}, {"state": "the adsorbed complex", "is": "a minimum off the path, the lowest that was found with the gas whole, which may lie at another site", "energy_eV": -0.48, "lengths_Å": {"Ge133–Cl136": 2.14, "Cl136–Zr103": 3.7, "Ge133–F128": 3.22}, "bonded_neighbours_Å": {"Zr103": "O109 1.97, O82 1.99, O91 2.25, F124 2.03, F115 2.07, F94 2.16, F100 2.37", "F128": "Zr107 1.90", "Ge133": "Cl134 2.11, Cl135 2.11, Cl137 2.11, Cl136 2.14", "Cl136": "Ge133 2.14"}, "bader_charges_e": {"Zr103": 2.74, "F128": -0.68, "Ge133": 1.98, "Cl136": -0.51, "sum over the atoms from the gas": 0.04}, "gap_eV": {"r²SCAN+rVV10": 3.85, "HSE06-D3(BJ)": 4.79}, "dipole_e_Å": 0.12}, {"state": "the path's start", "is": "a minimum", "energy_eV": -0.1, "lengths_Å": {"Cl136–Zr112": 2.91, "Ge133–F129": 3.07, "Ge133–Cl136": 2.19, "F129–Zr108": 1.9}, "other_bonds_since_the_reactants": "Zr103–F128 and Zr103–F131 formed, and Zr108–F126 parted"}, {"state": "saddle 1", "is": "a saddle", "energy_eV": 0.23, "lengths_Å": {"Cl136–Zr112": 2.74, "Ge133–F129": 2.12, "Ge133–Cl136": 2.29, "F129–Zr108": 2.0}, "angles_deg": {"Ge133–Cl136–Zr112": 116, "Cl136–Ge133–F129": 81, "Zr108–F129–Ge133": 168}, "imaginary_wavenumber_per_cm": 36, "bonded_neighbours_Å": {"Zr108": "F129 2.00, F123 2.13, F96 2.18, F102 2.29, O111 2.12, O93 2.14, O81 2.23, O90 2.25", "Zr112": "O86 2.05, O109 2.12, O88 2.12, F131 2.11, F121 2.19, F102 2.23, F118 2.37, F117 2.65, Cl136 2.74", "F129": "Zr108 2.00, Ge133 2.12", "Ge133": "Cl137 2.10, Cl134 2.14, Cl135 2.19, Cl136 2.29, F129 2.12", "Cl136": "Ge133 2.29, Zr112 2.74"}, "bader_charges_e": {"Zr108": 2.78, "Zr112": 2.75, "F129": -0.73, "Ge133": 2.04, "Cl136": -0.5}, "gap_eV": {"r²SCAN+rVV10": 3.68, "HSE06-D3(BJ)": 4.71}, "dipole_e_Å": 0.21, "other_bonds_since_the_reactants": "Zr103–F128 and Zr103–F131 formed, and Zr108–F126 parted"}, {"state": "intermediate 1", "is": "a minimum", "energy_eV": 0.17, "lengths_Å": {"Cl136–Zr112": 2.67, "Ge133–F129": 1.95, "Ge133–Cl136": 2.35, "F129–Zr108": 2.07}, "other_bonds_since_the_reactants": "Zr99–F122, Zr103–F128, Zr103–F131 and Zr104–Cl135 formed, and Zr108–F126 parted"}, {"state": "saddle 2", "is": "a saddle", "energy_eV": 0.36, "lengths_Å": {"Cl136–Zr112": 2.51, "Ge133–F129": 1.82, "Ge133–Cl136": 2.9, "F129–Zr108": 2.17}, "angles_deg": {"Ge133–Cl136–Zr112": 112, "Cl136–Ge133–F129": 73, "Zr108–F129–Ge133": 167}, "imaginary_wavenumber_per_cm": 62, "bonded_neighbours_Å": {"Zr108": "F123 2.09, F129 2.17, F96 2.19, F102 2.23, O111 2.12, O93 2.12, O81 2.17, O90 2.21", "Zr112": "F131 2.12, F121 2.19, F102 2.29, F118 2.31, F117 2.69, O86 2.13, O109 2.14, O88 2.19, Cl136 2.51", "F129": "Ge133 1.82, Zr108 2.17", "Ge133": "F129 1.82, Cl137 2.09, Cl134 2.10, Cl135 2.15", "Cl136": "Zr112 2.51"}, "bader_charges_e": {"Zr108": 2.78, "Zr112": 2.74, "F129": -0.74, "Ge133": 2.11, "Cl136": -0.6}, "gap_eV": {"r²SCAN+rVV10": 3.47, "HSE06-D3(BJ)": 4.46}, "dipole_e_Å": 0.41, "other_bonds_since_the_reactants": "Zr103–F128 and Zr103–F131 formed, and Zr108–F126 parted"}, {"state": "the path's end", "is": "a minimum", "energy_eV": 0.28, "lengths_Å": {"Cl136–Zr112": 2.44, "Ge133–F129": 1.8, "Ge133–Cl136": 3.47, "F129–Zr108": 2.22}, "bonded_neighbours_Å": {"Zr108": "F123 2.08, F96 2.19, F102 2.21, F129 2.22, O93 2.12, O111 2.12, O81 2.17, O90 2.19", "Zr112": "F131 2.12, F121 2.21, F118 2.30, F102 2.32, F117 2.71, O109 2.15, O86 2.16, O88 2.21, Cl136 2.44", "F129": "Ge133 1.80, Zr108 2.22", "Ge133": "F129 1.80, Cl137 2.07, Cl134 2.08, Cl135 2.10", "Cl136": "Zr112 2.44"}, "bader_charges_e": {"Zr108": 2.78, "Zr112": 2.72, "F129": -0.75, "Ge133": 2.13, "Cl136": -0.61}, "gap_eV": {"r²SCAN+rVV10": 3.26, "HSE06-D3(BJ)": 4.25}, "dipole_e_Å": 0.55, "other_bonds_since_the_reactants": "Zr103–F128 and Zr103–F131 formed, and Zr108–F126 parted"}, {"state": "the surface after the step", "is": "a minimum", "lengths_Å": {"Cl136–Zr112": 2.36}, "bonded_neighbours_Å": {"Zr108": "F118 1.90, F123 2.06, F102 2.20, F96 2.29, F126 2.38, O111 2.16, O93 2.23, O81 2.44, O90 2.55", "Zr112": "O109 2.02, O88 2.17, O86 2.20, F102 2.20, F131 2.23, F121 2.38, F117 2.39, Cl136 2.36", "Cl136": "Zr112 2.36"}, "bader_charges_e": {"Zr108": 2.78, "Zr112": 2.69, "Cl136": -0.55}, "gap_eV": {"r²SCAN+rVV10": 3.66, "HSE06-D3(BJ)": 4.61}, "band_edges_from_the_vacuum_eV": {"r²SCAN+rVV10": {"highest_filled": -8.61, "lowest_empty": -4.95}, "HSE06-D3(BJ)": {"highest_filled": -9.29, "lowest_empty": -4.67}}, "dipole_e_Å": -0.01, "other_bonds_since_the_reactants": "Zr99–F131 and Zr108–F118 formed, and Zr99–F118 and Zr112–F118 parted"}, {"state": "the leaving gas", "is": "a molecule of GeCl₃F", "lengths_Å": {"Ge133–F129": 1.71}, "bonded_neighbours_Å": {"F129": "Ge133 1.71", "Ge133": "F129 1.71, Cl135 2.10, Cl134 2.10, Cl137 2.10"}, "bader_charges_e": {"F129": -0.69, "Ge133": 2.17}, "homo_lumo_gap_eV": {"r²SCAN+rVV10": 5.62, "HSE06-D3(BJ)": 6.67}}]}, "structures": {"about": "Positions in Å of the reacting groups and the atoms that hold them, with the vacuum along +z. The minima and saddles are r²SCAN+rVV10's. The slab is periodic in its plane, so two bonded atoms may be printed a cell apart.", "the path's start": "Zr108 2.02 5.65 14.67; Zr112 -1.43 3.22 14.96; F129 1.68 4.89 16.38; Ge133 0.53 3.93 19.06; Cl134 -0.34 3.31 20.88; Cl135 1.92 2.47 18.46; Cl136 -1.21 4.07 17.73; Cl137 1.35 5.84 19.28", "saddle 1": "Zr108 2.04 5.68 14.60; Zr112 -1.42 3.26 14.98; F129 1.54 5.05 16.43; Ge133 1.23 4.00 18.25; Cl134 0.78 2.39 19.58; Cl135 3.23 3.30 17.72; Cl136 -0.93 4.14 17.52; Cl137 1.43 5.80 19.33", "saddle 2": "Zr108 2.03 5.68 14.54; Zr112 -1.42 3.23 15.08; F129 1.65 4.81 16.50; Ge133 1.75 4.06 18.16; Cl134 1.27 2.08 18.64; Cl135 3.90 3.96 18.03; Cl136 -1.05 4.07 17.41; Cl137 1.22 5.58 19.48", "the path's end": "Zr108 2.04 5.67 14.54; Zr112 -1.43 3.23 15.12; F129 1.81 4.75 16.55; Ge133 2.14 4.51 18.30; Cl134 1.65 2.54 18.77; Cl135 4.23 4.73 18.34; Cl136 -1.17 4.02 17.41; Cl137 1.15 6.05 19.28"}, "notes_on_the_results": {"doubts": ["At the path's start F131 has already moved 2.6 Å, and bonded to a new metal atom. That move's saddle wasn't sought, and may be the higher one."]}, "run_times": ["search for a molecule's low forms with the learned potential OrbMol-v2, 2 runs (5 atoms): 9 to 12 s each on 8 vCPUs (AMD EPYC).", "search for the step's paths with the learned potential PET-MAD and D3(BJ) (137 atoms): 5,473 s on 16 vCPUs (AMD EPYC).", "r²SCAN+rVV10 relaxation, with the learned potential PET-MAD choosing the steps, 9 runs (132 to 137 atoms): 41 to 729 s each on 16 vCPUs (AMD EPYC, Intel Xeon).", "r²SCAN+rVV10 single point, with a search for lower electronic states, 17 runs (132 to 137 atoms): 85 to 533 s each on 16 vCPUs (AMD EPYC, Intel Xeon).", "r²SCAN+rVV10 relaxation of a molecule in the DFT code, with the learned potential PET-MAD choosing the steps, 3 runs (5 atoms): 16 to 40 s each on 8 vCPUs (AMD EPYC, Intel Xeon).", "r²SCAN+rVV10 single point of a molecule in the DFT code, with a search for lower electronic states, 9 runs (5 atoms): 21 to 82 s each on 8 vCPUs (AMD EPYC, Intel Xeon).", "r²SCAN+rVV10 search for saddles and their ends in the DFT code, with the learned potential PET-MAD choosing the steps (137 atoms): 1,018 s on 16 vCPUs (AMD EPYC).", "rev-vdW-DF2 single point of a molecule in the DFT code, with a search for lower electronic states, 4 runs (5 atoms): 21 to 37 s each on 8 vCPUs (AMD EPYC, Intel Xeon).", "RPBE single point of a molecule in the DFT code, with a search for lower electronic states, 4 runs (5 atoms): 11 to 30 s each on 8 vCPUs (AMD EPYC, Intel Xeon).", "HSE06-D3(BJ) single point of a molecule in the DFT code, with a search for lower electronic states, 2 runs (5 atoms): 31 to 38 s each on 8 vCPUs (AMD EPYC, Intel Xeon).", "ωB97M-V single point of a molecule in the DFT code, with a search for lower electronic states, 2 runs (5 atoms): 91 to 128 s each on 8 vCPUs (AMD EPYC, Intel Xeon).", "rev-vdW-DF2 single point, with a search for lower electronic states, 3 runs (132 atoms): 43 to 47 s each on 16 vCPUs (AMD EPYC).", "RPBE single point, with a search for lower electronic states, 3 runs (132 atoms): 34 to 40 s each on 16 vCPUs (AMD EPYC).", "HSE06-D3(BJ) single point, with a search for lower electronic states, 3 runs (132 atoms): 19 to 21 s each on one H200.", "ωB97M-V single point, with a search for lower electronic states, 3 runs (132 atoms): 42 to 47 s each on one H200.", "rev-vdW-DF2 single points on 5 structures in the DFT code, with a search for lower electronic states (137 atoms): 350 s on 16 vCPUs (Intel Xeon 6975P-C).", "RPBE single points on 5 structures in the DFT code, with a search for lower electronic states (137 atoms): 345 s on 16 vCPUs (AMD EPYC).", "HSE06-D3(BJ) single points on 5 structures in the DFT code, with a search for lower electronic states (137 atoms): 95 s on one H100.", "ωB97M-V single points on 5 structures in the DFT code, with a search for lower electronic states (137 atoms): 249 s on one H100.", "r²SCAN+rVV10 single points on 5 structures in the DFT code, with a search for lower electronic states (137 atoms): 2,147 s on 16 vCPUs (AMD EPYC).", "r²SCAN+rVV10 force constants by finite differences in the DFT code, 6 runs (132 to 137 atoms): 156 to 1,613 s each on 16 vCPUs (AMD EPYC, Intel Xeon).", "r²SCAN+rVV10 force constants by finite differences in the DFT code, 2 runs (5 atoms): 102 to 335 s each on 8 vCPUs (AMD EPYC, Intel Xeon).", "search for bound states with the learned potential PET-MAD and D3(BJ) (137 atoms): 269 s on 16 vCPUs (Intel Xeon).", "search for low forms with the learned potential PET-MAD and D3(BJ) (132 atoms): 1,340 s on 16 vCPUs (Intel Xeon).", "r²SCAN+rVV10 relaxation of a molecule in the DFT code, with the learned potential OrbMol-v2 choosing the steps, 2 runs (5 atoms): 15 to 29 s each on 16 vCPUs (AMD EPYC).", "HSE06-D3(BJ) single point of a molecule in the DFT code, with a search for lower electronic states, 2 runs (5 atoms): 8 to 9 s each on one H200.", "ωB97M-V single point of a molecule in the DFT code, with a search for lower electronic states, 2 runs (5 atoms): 12 to 21 s each on one H200."]}